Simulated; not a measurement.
{"formula": "HfTi2NiPd3As4", "space_group": "Pm", "property": "relaxed structure and formation energy", "method": {"name": "r²SCAN", "program": "dft", "known_error": "On compounds other than oxides and halides in our tests, it missed measured formation enthalpies by 0.06 eV per atom and volumes by 1.6% on average. Its competing phases and elements may have used any of our builds. Put on one zero, their energies agreed within 0.13 meV per atom in nine of ten, but about one magnetic run in fifty ended in another state."}, "notes": ["A learned potential took the relaxation's first steps, and DFT finished it. No distortion of lower symmetry was looked for, except any that an order of spins or orbitals brings, so the crystal may be unstable against one.", "The values with spin–orbit coupling rest on a further run, with no atom moved. All the others leave it out.", "The hull is built from a list of measured and predicted phases of these elements, in the same method. Most of those were relaxed by a learned potential and then loosely by DFT, which in a few left the potential's cell as it was.", "In our tests the cohesive energies of 22 transition metals missed by 0.4 eV per atom on average, and a compound carries its elements' errors in proportion.", "The states at the Fermi level are averaged over about 0.1 eV.", "A label such as Ti1 counts that element's sites, in the structure's order.", "The formation energy is relative to hcp Hf, ω-Ti (lower in r²SCAN than its usual form), ferromagnetic fcc Ni, fcc Pd (ferromagnetic in r²SCAN, unlike the real metal; the moments lower that metal by about 10 meV per Pd atom) and black As (not its usual form).", "Our list of phases has no other structure of this formula, so none was compared."], "values": {"formation_energy_eV_per_atom": -0.759, "energy_above_hull_meV_per_atom": 38, "cohesive_energy_eV_per_atom": 4.77, "band_gap_eV": 0.0, "states_at_fermi_level_per_eV_per_atom": 0.13, "unenhanced_sommerfeld_coefficient_mJ_per_K2_per_mol_of_atoms": 0.31, "density_g_per_cm3": 8.67, "volume_Å3_per_atom": 16.58, "magnetic_order": "none", "formation_energy_with_spin_orbit_eV_per_atom": -0.757, "band_gap_with_spin_orbit_eV": 0.0, "states_at_fermi_level_with_spin_orbit_per_eV_per_atom": 0.13, "dimensions_of_bonding": 3, "is_polar": true, "nearest_neighbours_Å": {"Ni–As": 2.39, "Pd–As": 2.42, "Ti–As": 2.55, "Hf–As": 2.67}, "neighbours": {"Hf": "5 As (1 at 2.67, 2 at 2.74 and 2 at 2.78 Å), 2 Ni at 2.90 Å, 4 Pd (1 at 2.92, 2 at 2.95 and 1 at 3.18 Å) and 4 Ti (1 at 3.29, 1 at 3.38 and 2 at 3.41 Å)", "Ti1": "5 As (1 at 2.55, 2 at 2.57 and 2 at 2.71 Å), 2 Ni at 2.91 Å, 4 Pd (2 at 2.94, 1 at 3.00 and 1 at 3.26 Å) and 2 Hf at 3.29 and 3.38 Å", "Ti2": "5 As (2 at 2.66, 1 at 2.78 and 2 at 2.81 Å), 5 Pd (1 at 2.88, 2 at 2.93 and 2 at 2.95 Å), 1 Ni at 3.04 Å and 2 Hf at 3.41 Å", "Ni": "4 As (2 at 2.39, 1 at 2.41 and 1 at 2.52 Å), 2 Pd at 2.86 Å, 2 Hf at 2.90 Å and 3 Ti (2 at 2.91 and 1 at 3.04 Å) [NiAs₄ tetrahedron, angles 92 to 119°]", "Pd1": "4 As (1 at 2.46, 2 at 2.57 and 1 at 2.73 Å), 2 Pd at 2.75 Å, 1 Hf at 2.92 Å and 3 Ti (2 at 2.93 and 1 at 3.26 Å) [PdAs₄ tetrahedron, uneven bonds, angles 94 to 118°]", "Pd2": "4 As (1 at 2.42, 2 at 2.46 and 1 at 2.52 Å), 2 Ni at 2.86 Å, 3 Ti (2 at 2.95 and 1 at 3.00 Å) and 1 Hf at 3.18 Å [PdAs₄ tetrahedron, angles 98 to 121°]", "Pd3": "4 As (1 at 2.50, 2 at 2.51 and 1 at 2.74 Å), 2 Pd at 2.75 Å, 3 Ti (1 at 2.88 and 2 at 2.94 Å) and 2 Hf at 2.95 Å [PdAs₄ tetrahedron, angles 96 to 118°]", "As1": "2 Ni at 2.39 Å, 2 Pd at 2.46 and 2.52 Å, 2 Ti at 2.66 Å and 1 Hf at 2.67 Å", "As2": "4 Pd (1 at 2.42, 2 at 2.51 and 1 at 2.73 Å) and 3 Ti (1 at 2.55 and 2 at 2.81 Å)", "As3": "1 Ni at 2.41 Å, 2 Ti at 2.57 Å, 3 Pd (2 at 2.57 and 1 at 2.74 Å) and 2 Hf at 2.78 Å", "As4": "3 Pd (2 at 2.46 and 1 at 2.50 Å), 1 Ni at 2.52 Å, 3 Ti (2 at 2.71 and 1 at 2.78 Å) and 2 Hf at 2.74 Å"}, "shortest_distances_of_other_pairs_Å": {"Hf–Hf": 3.77, "Ti–Ti": 3.77, "Ni–Ni": 3.77}, "lowest_mixture_of_other_formulas": [{"formula": "Ti3Ni4As4", "space_group": "Pm", "share_of_atoms": 0.25, "formation_energy_eV_per_atom": -0.76, "structure_is_from": "OQMD"}, {"formula": "HfPd5As", "space_group": "P4/mmm", "share_of_atoms": 0.242, "formation_energy_eV_per_atom": -0.684, "structure_is_from": "Alexandria"}, {"formula": "TiAs", "space_group": "P6_3/mmc", "share_of_atoms": 0.227, "formation_energy_eV_per_atom": -1.06, "structure_is_from": "the Materials Project"}, {"formula": "Hf3Pd4As4", "space_group": "Pm", "share_of_atoms": 0.206, "formation_energy_eV_per_atom": -0.847, "structure_is_from": "OQMD"}, {"formula": "PdAs2", "space_group": "Pa-3", "share_of_atoms": 0.074, "formation_energy_eV_per_atom": -0.345, "structure_is_from": "the Materials Project"}], "energy_above_that_mixture_meV_per_atom": 38}, "structure": {"cell": {"a": 6.404, "b": 3.773, "c": 7.554, "beta": 92.29}, "sites": [["Hf", "1a", 0, 0, 0], ["Ti", "1a", 0.4986, 0, 0.1255], ["Ti", "1b", 0.9193, 0.5, 0.628], ["Ni", "1b", 0.3053, 0.5, 0.875], ["Pd", "1a", 0.1006, 0, 0.381], ["Pd", "1a", 0.5955, 0, 0.7408], ["Pd", "1b", 0.8221, 0.5, 0.2529], ["As", "1a", 0.2025, 0, 0.698], ["As", "1a", 0.6811, 0, 0.4313], ["As", "1b", 0.2393, 0.5, 0.1867], ["As", "1b", 0.6953, 0.5, 0.936]], "relaxed_in": "r²SCAN", "before_relaxation": {"source": "a calculated one from the Open Quantum Materials Database", "space_group": "Pm", "cell": {"a": 6.406, "b": 3.813, "c": 7.592, "beta": 91.56}, "sites": [["Hf", "1a", 0, 0, 0], ["Ti", "1a", 0.4972, 0, 0.1258], ["Ti", "1b", 0.9215, 0.5, 0.6305], ["Ni", "1b", 0.3059, 0.5, 0.8727], ["Pd", "1a", 0.1005, 0, 0.3803], ["Pd", "1a", 0.5976, 0, 0.7441], ["Pd", "1b", 0.8181, 0.5, 0.257], ["As", "1a", 0.204, 0, 0.6955], ["As", "1a", 0.6751, 0, 0.4323], ["As", "1b", 0.2375, 0.5, 0.1868], ["As", "1b", 0.6965, 0.5, 0.9385]]}}, "notes_on_the_results": {"notes": ["Through its 5 As, Hf shares edges with 2 Hf, 4 Ti, 2 Ni and 4 Pd, and corners with 4 Ti, 2 Ni and 6 Pd. Through its 5 As, Ti1 shares edges with 2 Hf, 2 Ti, 2 Ni and 4 Pd, and corners with 4 Hf, 4 Ti (Ti–As–Ti 134 to 135°) and 8 Pd. Through its 5 As, Ti2 shares edges with 2 Hf, 2 Ti, 1 Ni and 5 Pd, and corners with 4 Ti (Ti–As–Ti 134 to 135°), 3 Ni and 5 Pd. Through its 4 As, Ni shares edges with 2 Hf, 3 Ti and 2 Pd, and corners with 2 Hf, 3 Ti, 2 Ni (Ni–As–Ni 104°) and 6 Pd. Through its 4 As, Pd1 shares edges with 1 Hf, 3 Ti and 2 Pd, and corners with 3 Hf, 3 Ti, 4 Ni and 4 Pd (Pd–As–Pd 94 to 113°). Through its 4 As, Pd2 shares edges with 1 Hf, 3 Ti and 2 Ni, and corners with 3 Hf, 5 Ti and 8 Pd (Pd–As–Pd 100 to 130°). Through its 4 As, Pd3 shares edges with 2 Hf, 3 Ti and 2 Pd, and corners with 5 Ti, 2 Ni and 6 Pd (Pd–As–Pd 98 to 130°).", "No lower state came from starting with parallel spins.", "It has no gap, as the valence and conduction bands overlap, by at least 0.28 eV.", "With spin–orbit coupling it has no gap, as the valence and conduction bands overlap by at least 0.28 eV. Without it there is none, as they overlap by at least 0.28 eV. The two overlaps come from different k-points, so a change in them needn't all be the coupling's."]}, "run_times": {"relaxation_and_ground_state": ["The learned potential PET-OMat, first guess at the structure, which DFT may not use (11 atoms): 9 s on 4 vCPUs (AMD EPYC).", "r²SCAN single point, 2 runs (11 atoms): 60 s (192 k-points, light settings) and 99 s (54 k-points, spin-polarised) on 4 vCPUs (Intel Xeon).", "r²SCAN single point, 3 runs (11 atoms): from 17 s (192 k-points, spin-polarised, light settings) to 49 s (480 k-points) on 16 vCPUs (Intel Xeon), summing to 88 s.", "r²SCAN relaxation (11 atoms, 210 k-points, 6 steps): 24 s on 16 vCPUs (Intel Xeon).", "r²SCAN single point with band energies, 3 runs (11 atoms, 240 k-points): from 21 s (bands at 334 k-points) to 2.1 min (bands at 1,147 k-points) on 16 vCPUs, summing to 3.0 min.", "r²SCAN single point with band energies (11 atoms, 240 k-points, bands at 10 k-points): 69 s on 4 vCPUs (Intel Xeon).", "r²SCAN single point with density of states (11 atoms, 96 k-points, 768-point k-mesh for the density of states): 26 s on 16 vCPUs (Intel Xeon).", "r²SCAN+SOC single point with density of states (11 atoms, 96 k-points, 768-point k-mesh for the density of states): 2.1 min on 16 vCPUs (Intel Xeon).", "r²SCAN+SOC single point with band energies (11 atoms, 96 k-points, bands at 15 k-points): 47 s on 16 vCPUs (Intel Xeon).", "Together these used 2.5 vCPU-hours."]}}